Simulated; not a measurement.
{"formula": "Na2Sc2NpS6", "space_group": "C2/m", "property": "magnetic ground state among collinear orders", "method": {"name": "r²SCAN", "program": "dft", "known_error": "On compounds of Ce, Yb and the actinides in our tests, it told rightly whether a magnet has a net moment or is an antiferromagnet in 29 of 41, and gave moments to 30 of 43 that have no magnetic order."}, "notes": ["The moments are spins alone, and a site's is that within a sphere whose radius is about 0.4 of its atom's shortest bond.", "The values with spin–orbit coupling rest on a further run, with no atom moved and the spins started along c. All the others leave it out. A small change in an actinide's spin doesn't show that the coupling matters little.", "A partly filled 5f shell has several states in r²SCAN, and a calculation can end in one that is up to 0.1 eV per atom above the lowest, with another gap and another ranking of the magnetic orders.", "The moments on neptunium are the spins alone, without the orbital moment, which opposes the spin and is usually as large or larger. The real moments on neptunium, and their order, may be quite different, or they may vanish.", "r²SCAN puts the filled 5f levels of neptunium too high and the empty ones too low, so the real gap may be much wider than r²SCAN's.", "With spin–orbit coupling a gap in r²SCAN is usually too narrow, so it needn't be nearer the real one than the gap without."], "caution": "Some of these results are doubtful; see the notes after them.", "structure": {"cell": {"a": 6.606, "b": 11.509, "c": 7.016, "beta": 108.36}, "sites": [["Na", "4g", 0, 0.1667, 0], ["Sc", "4h", 0, 0.3335, 0.5], ["Np", "2c", 0, 0, 0.5], ["S", "4i", 0.2692, 0, 0.2838], ["S", "8j", 0.2408, 0.1727, 0.7152]], "relaxed_in": "r²SCAN", "starting_structure": "a calculated one from the Alexandria database"}, "values": {"magnetic_order": "antiferromagnetic", "kind_of_order_is_decided_in_this_method": true, "net_moment_μB_per_formula_unit": 0.0, "site_moments_μB": {"Np": [2.91, -2.91]}, "with_spin_orbit": {"sizes_of_spin_moments_μB": {"Np": 2.75}}, "without_it_on_the_same_k_points": {"sizes_of_spin_moments_μB": {"Np": 2.91}}, "list_of_orders": [{"order": "the ground state's order (spins opposed in none of the Np–Np pairs at 6.61 Å, all at 6.64 Å and all at 7.02 Å)", "energy_meV_per_magnetic_atom": -2.0}, {"order": "spins opposed in none of the Np–Np pairs at 6.61 Å, all at 6.64 Å and none at 7.02 Å", "energy_meV_per_magnetic_atom": -1.9}, {"order": "spins opposed in all of the Np–Np pairs at 6.61 Å, half at 6.64 Å and none at 7.02 Å", "energy_meV_per_magnetic_atom": -1.0}, {"order": "spins opposed in all of the Np–Np pairs at 6.61 Å, half at 6.64 Å and all at 7.02 Å", "energy_meV_per_magnetic_atom": -0.9}, {"order": "parallel spins", "energy_meV_per_magnetic_atom": 0}]}, "ground_state": {"method": "r²SCAN", "program": "dft", "energy_above_hull_meV_per_atom": 19}, "notes_on_the_results": {"notes": ["By their coarse meshes of k-points, the list's energies can be several meV off.", "Spins are parallel out to 6.61 Å, and opposed in all of the Np–Np pairs at 6.64 Å and in all at 7.02 Å. With its spins parallel, the net moment is 3.00 μB per formula unit, which counts the spin outside the spheres too.", "This is the lowest state found from seven collinear starts. The list's distances and energies, per Np, are from rougher runs with fewer k-points, on the structure relaxed from parallel spins. With the full k-points, and relaxed only where that promised a gain, this state lies 0.9 meV per Np below parallel spins. Relaxing this order promised next to no gain, so its structure is the one to which the parallel start relaxed. The list leaves out further states, from −0.9 up."]}}